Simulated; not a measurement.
{"formula": "LaAgTa2O7", "space_group": "I-4m2", "property": "phonon spectrum", "method": {"name": "harmonic phonons by finite displacements in r²SCAN", "program": "Our DFT code for the forces and phonopy 4.13 for the interpolation, with our own scripts for the force constants and sums", "known_error": "In our tests of r²SCAN, 11 of 136 crystals with a measured structure had an imaginary mode, and in 7 crystals whose lowest mode was at 20i to 73i cm⁻¹, VASP's lay within 9 cm⁻¹ of it."}, "notes": ["The force constants are from frozen waves at 4 distinct wavevectors, on a superlattice that is at least 7 Å across.", "The LO–TO splitting is from Born charges and ε∞ found by perturbation theory in our DFT code with r²SCAN.", "The zone's boundary is listed only where a wave doubles the cell.", "The dispersion's lines are in the reciprocal axes of the conventional cell, and run from Γ up to the wave that doubles the primitive cell. A point with * is interpolated, which is least sure for the lowest branches, and can make a real mode imaginary. At ζ = 0 the longitudinal modes have their shift for that direction. On a superlattice under 10 Å across, a low mode with * can be off by half or more, as one was in our test of HfVGe.", "A negative frequency is an imaginary one.", "Wavevectors q are in the reciprocal axes of the conventional cell.", "The values leave out spin–orbit coupling.", "The remaining notes are on the crystal's structure and ground state.", "r²SCAN puts Cu's and Ag's filled d levels too high, so such a compound's gap is typically 0.8 to 1.5 eV too narrow, and can close.", "With spin–orbit coupling a gap in r²SCAN is usually too narrow, so it needn't be nearer the real one than the gap without."], "caution": "Some of these results are doubtful; see the notes after them.", "structure": {"cell": {"a": 3.886, "c": 21.496}, "sites": [["Ag", "2a", 0, 0, 0], ["La", "2c", 0, 0.5, 0.25], ["Ta", "4f", 0, 0.5, 0.6446], ["O", "2d", 0, 0.5, 0.75], ["O", "4e", 0, 0, 0.1637], ["O", "4e", 0, 0, 0.3352], ["O", "4f", 0, 0.5, 0.5613]], "relaxed_in": "r²SCAN", "starting_structure": "a calculated one from the Materials Project"}, "values": {"has_imaginary_modes": true, "most_imaginary_frequency_cm-1": -93, "most_imaginary_at": "q = (1/2, 1/2, 0)", "highest_frequency_cm-1": 924, "optical_frequencies_at_gamma_cm-1": [44, 44, 73, 73, 87, 87, 92, 120, 170, 182, 182, 196, 196, 220, 220, 249, 249, 273, 273, 293, 318, 395, 464, 514, 632, 632, 643, 643, 838, 906], "frequencies_at_zone_boundary_cm-1": {"q = (1/2, 1/2, 0)": [-93, -90, -63, 57, 60, 61, 70, 112, 122, 125, 134, 162, 164, 168, 217, 232, 272, 276, 297, 323, 353, 363, 430, 430, 431, 439, 467, 639, 645, 788, 790, 922, 924], "q = (0, 0, 1)": [9, 9, 46, 46, 49, 74, 74, 81, 85, 85, 131, 171, 183, 183, 196, 196, 221, 221, 243, 243, 277, 277, 293, 319, 464, 464, 573, 632, 632, 643, 643, 899, 905], "q = (1/2, 0, 1/2)": [37, 52, 59, 68, 77, 77, 96, 102, 111, 122, 170, 184, 189, 216, 233, 251, 273, 282, 306, 316, 329, 336, 360, 367, 371, 476, 497, 615, 627, 778, 788, 881, 889]}, "dispersion_cm-1": {"(ζ, 0, 0)": {"ζ = 0": [0, 0, 0, 44, 44, 73, 85, 87, 92, 98, 120, 170, 181, 182, 196, 220, 220, 242, 249, 273, 273, 293, 318, 395, 415, 464, 514, 632, 632, 643, 792, 838, 906], "ζ = 1/12*": [-20, 20, 42, 45, 51, 74, 85, 88, 100, 106, 126, 170, 182, 184, 203, 228, 229, 239, 250, 265, 274, 296, 325, 391, 409, 469, 509, 631, 642, 649, 793, 840, 904], "ζ = 1/2*": [37, 51, 61, 67, 77, 77, 96, 102, 111, 122, 171, 183, 189, 216, 233, 251, 274, 282, 306, 316, 329, 336, 361, 367, 371, 476, 497, 615, 627, 778, 788, 881, 889], "ζ = 1": [9, 9, 46, 46, 49, 74, 74, 81, 85, 85, 131, 171, 183, 183, 196, 196, 221, 221, 243, 243, 277, 277, 293, 319, 464, 464, 573, 632, 632, 643, 643, 899, 905]}, "(ζ, ζ, 0)": {"ζ = 0": [0, 0, 0, 44, 44, 73, 85, 87, 92, 98, 120, 170, 181, 182, 196, 220, 220, 242, 249, 273, 273, 293, 318, 395, 415, 464, 514, 632, 632, 643, 792, 838, 906], "ζ = 1/4*": [37, 42, 58, 63, 79, 88, 132, 140, 145, 149, 150, 170, 185, 193, 196, 210, 228, 243, 263, 290, 326, 330, 392, 399, 406, 474, 482, 635, 639, 751, 800, 872, 897], "ζ = 1/2": [-93, -90, -63, 57, 60, 61, 70, 112, 122, 125, 134, 162, 164, 168, 217, 232, 272, 276, 297, 323, 353, 363, 430, 430, 431, 439, 467, 639, 645, 788, 790, 922, 924]}, "(0, 0, ζ)": {"ζ = 0": [0, 0, 0, 44, 44, 73, 73, 87, 87, 107, 120, 171, 181, 181, 196, 196, 220, 220, 249, 249, 273, 273, 293, 319, 464, 464, 573, 632, 632, 643, 643, 898, 906], "ζ = 1/2*": [7, 7, 30, 45, 45, 73, 73, 86, 86, 94, 127, 171, 182, 182, 196, 196, 221, 221, 246, 246, 275, 275, 293, 319, 464, 464, 573, 632, 632, 643, 643, 898, 905], "ζ = 1": [9, 9, 46, 46, 49, 74, 74, 81, 85, 85, 131, 171, 183, 183, 196, 196, 221, 221, 243, 243, 277, 277, 293, 319, 464, 464, 573, 632, 632, 643, 643, 899, 905]}}, "density_of_states": {"bin_width_cm-1": 50, "percent_of_modes": [5, 13, 12, 11, 9, 9, 6, 5, 4, 5, 0, 0, 6, 0, 1, 5, 0, 5, 1], "percent_imaginary": 1.9}, "mean_frequency_cm-1": null, "zero_point_energy_meV_per_atom": null, "vibrational_entropy_J_per_K_mol_atoms": null, "isochoric_heat_capacity_J_per_K_mol_atoms": null}, "ground_state": {"method": "r²SCAN", "program": "our DFT code", "energy_above_hull_meV_per_atom": 57, "magnetic_order": "none"}, "notes_on_the_results": {"notes": ["There are imaginary modes at 1 of the 4 wavevectors that were calculated. The lowest calculated mode is 93i cm⁻¹ at q = (1/2, 1/2, 0). It has 75% of its kinetic energy on O and 23% on La. O moves furthest. So the crystal would distort at 0 K, unless zero-point motion prevents it. Heat can make such a structure stable, which harmonic phonons can't show.", "The optical frequencies at Γ are without the shift of the longitudinal modes, which takes none above the highest.", "The sums over the modes don't count as values, since they need every mode to be real. With every imaginary mode, which is 1.9% of all, taken as a real one of the same size, the sums over the zone give a mean frequency of 316 cm⁻¹, a zero-point energy of 58.7 meV per atom, and at 298 K an entropy of 26.1 and a heat capacity of 19.9 J/(K·mol of atoms). The lowest gap in the spectrum runs from 573 to 615 cm⁻¹."]}, "run_times": {"this_property": ["Our DFT code, r²SCAN single point (11 atoms, 200 k-points): 25 s on 4 vCPUs (Intel Xeon).", "Our DFT code, r²SCAN single point, 51 runs: from 11 s (11 atoms, 200 k-points) to 63 s (22 atoms, 100 k-points) on 16 vCPUs (Intel Xeon), summing to 24 min.", "Our DFT code, r²SCAN DFPT permittivity and Born charges with their ground state (11 atoms, 100 k-points, further k-points of its own for the field's response): 27 s on 16 vCPUs (Intel Xeon).", "phonopy, phonon spectrum and thermal properties from given force constants (11 atoms): 3 s on 4 vCPUs (AMD EPYC).", "phonopy, phonon density of states from given force constants (11 atoms): 2 s on 4 vCPUs (AMD EPYC).", "phonopy, phonon dispersion from given force constants (11 atoms): 2 s on 4 vCPUs (AMD EPYC).", "Together these used 6.5 vCPU-hours."]}}